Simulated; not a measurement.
{"formula": "Pt6SnSb", "space_group": "P4/mmm", "property": "plasma frequency and Fermi velocity", "method": {"name": "r²SCAN", "program": "The DFT code and BoltzTraP2 26.3.1", "known_error": "In our tests on 28 metals, its plasma frequencies missed the measured ones by 13% in the median and were mostly too high, most of all in the magnets Fe and FeSn, at 1.7 and 2.6 times the measured."}, "notes": ["BoltzTraP2 interpolated the bands from 369 irreducible k-points. The sums over the Fermi surface are at 300 K, without spin–orbit coupling. The plasma frequency is Drude's, unscreened. All electrons are taken to have one mean free path λ, which isn't calculated. Correlations that make electrons heavier are left out."], "structure": {"cell": {"a": 4.042, "c": 8.068}, "sites": [["Pt", "1a", 0, 0, 0], ["Pt", "1b", 0, 0, 0.5], ["Pt", "4i", 0, 0.5, 0.2485], ["Sn", "1c", 0.5, 0.5, 0], ["Sb", "1d", 0.5, 0.5, 0.5]], "relaxed_in": "r²SCAN", "starting_structure": "a calculated one from the Alexandria database"}, "values": {"plasma_frequency_eV": 3.02, "rms_fermi_velocity_1e5_m_per_s": 3.92, "resistivity_times_mean_free_path_1e-16_ohm_m2": 22.4, "lowest_plasma_frequency_eV": 2.55, "highest_plasma_frequency_eV": 3.22, "resistivity_times_mean_free_path_along_best_axis_1e-16_ohm_m2": 19.4, "resistivity_times_mean_free_path_along_worst_axis_1e-16_ohm_m2": 32.8}, "ground_state": {"method": "r²SCAN", "program": "dft", "energy_above_hull_meV_per_atom": 81, "magnetic_order": "none"}, "notes_on_the_results": {"notes": ["The plasma frequency is 3.22 eV in the ab plane and 2.55 along c, with a root mean square of 3.02. On their own k-mesh, these sums have 0.37 states per eV and atom at the Fermi level.", "The resistivity times λ is 19.4 × 10⁻¹⁶ Ω m² in the ab plane and 32.8 along c, with a harmonic mean of 22.4."]}, "run_times": {"this_property": ["r²SCAN single point with band energies, 2 runs (8 atoms, 384 k-points): 17 s (bands at 65 k-points) and 24 s (bands at 160 k-points) on 4 vCPUs (AMD EPYC).", "r²SCAN single point with band energies, 3 runs (8 atoms, 384 k-points): from 9 s (bands at 369 k-points) to 16 s (bands at 320 k-points) on 16 vCPUs (AMD EPYC), summing to 39 s.", "BoltzTraP2, band interpolation and Boltzmann transport, 3 runs (8 atoms, 7 bands): from 4 s (65 irreducible k-points) to 6 s (369 irreducible k-points) on 4 vCPUs (AMD EPYC), summing to 15 s.", "Together these used 14 vCPU-minutes."]}}